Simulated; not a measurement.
{"series": "On fluorinated monoclinic ZrO₂(-111), with 18.0 F per nm², one Zr atom takes one OH after another", "what_changes": "their number", "about": "These values are gathered from the members' own records, and the series may have further members that aren't given here. A pair of members is compared in the methods that have both. The methods disagree on it if two put it in opposite orders, each by more than any stated margin, and it's otherwise too close to tell if one is within that margin. Signs are counted likewise. A percentage is null where the mean size is within the margin. Agreement between methods doesn't show that they're right.", "quantities": [{"quantity": "the energy to take up the last ligand from its acid, in eV", "methods_and_checks": ["A model of a step in thermal atomic layer etching. Materials and reagents are varied systematically, so this pair needn't be a known or workable etch. Each value is the energy of its equation's right side less the left, so a large positive one is a very unfavourable step. What isn't in square brackets is a gas. Each gas is the one written molecule, though some would condense or form dimers, as those of Al and Ga do strongly. Plane-wave PAW DFT, with no zero-point terms. Learned potentials proposed the structures, r²SCAN+rVV10 converged them, and any other method is a single point on those. RPBE has no dispersion term, so can put a state that dispersion binds, as it does a large adsorbed molecule, far too high. This sort missed our check against the temperatures at which chlorosilanes and TiCl₄ begin to etch fluoride powders, which tests only an order. Over 17 cases, the energy of an atom's whole removal from one flat face in r²SCAN+rVV10 put 28 of 38 like pairs (74%) in the measured order, where the mark was 75% and chance gives 50%. Those cases rest on seven slabs, and no other ligand or sort of surface was tested. With two or more ligands on the atom, one search alone can miss a far lower form. "], "members": [{"member": "1", "note": "[surface] + H₂O → [Zr with 1 OH] + HF. It starts from a rebuilt surface, 0.85 eV below the prepared one in r²SCAN+rVV10, in which the Zr atom has already come out onto the surface, 6.4 Å from its site, and has 6 F as neighbours. An O and an F have also traded sites 8 Å from that atom, which gives 0.2 eV of that gain. With 1 OH, 1 of the surface's own O has changed site. That state's energy includes this, on which the methods can differ much. With 1 OH, the Zr atom has sunk back towards the slab, which undoes part of the rebuilding. The whole face can rebuild to a lower form. Its own record lists a doubt.", "r²SCAN+rVV10": 0.09, "HSE06-D3(BJ)": 0.3, "rev-vdW-DF2": 0.57, "RPBE": 2.49, "ωB97M-V": 0.08}, {"member": "2", "note": "[Zr with 1 OH] + H₂O → [Zr with 2 OH] + HF. It starts from a rebuilt surface, 0.85 eV below the prepared one in r²SCAN+rVV10, in which the Zr atom has already come out onto the surface, 6.4 Å from its site, and has 6 F as neighbours. An O and an F have also traded sites 8 Å from that atom, which gives 0.2 eV of that gain. With 1 OH, 1 of the surface's own O has changed site. That state's energy includes this, on which the methods can differ much. With 1 OH, the Zr atom has sunk back towards the slab, which undoes part of the rebuilding. With 2 OH, 1 of the surface's own O has changed site. That state's energy includes this, on which the methods can differ much. With 2 OH, the Zr atom has sunk back towards the slab, which undoes part of the rebuilding. The whole face can rebuild to a lower form. Its own record lists a doubt.", "r²SCAN+rVV10": 0.11, "HSE06-D3(BJ)": 0.02, "rev-vdW-DF2": 0.09, "RPBE": 0.19, "ωB97M-V": 0.06}, {"member": "3", "note": "[Zr with 2 OH] + H₂O → [Zr with 3 OH] + HF. It starts from a rebuilt surface, 0.85 eV below the prepared one in r²SCAN+rVV10, in which the Zr atom has already come out onto the surface, 6.4 Å from its site, and has 6 F as neighbours. An O and an F have also traded sites 8 Å from that atom, which gives 0.2 eV of that gain. With 2 OH, 1 of the surface's own O has changed site. That state's energy includes this, on which the methods can differ much. With 2 OH, the Zr atom has sunk back towards the slab, which undoes part of the rebuilding. With 3 OH, 1 of the surface's own O has changed site. That state's energy includes this, on which the methods can differ much. With 3 OH, the Zr atom has sunk back towards the slab, which undoes part of the rebuilding. The whole face can rebuild to a lower form. Its own record lists a doubt.", "r²SCAN+rVV10": 0.18, "HSE06-D3(BJ)": 0.1, "rev-vdW-DF2": 0.16, "RPBE": 0.35, "ωB97M-V": 0.12}, {"member": "4", "note": "[Zr with 3 OH] + H₂O → [Zr with 4 OH] + HF. It starts from a rebuilt surface, 0.85 eV below the prepared one in r²SCAN+rVV10, in which the Zr atom has already come out onto the surface, 6.4 Å from its site, and has 6 F as neighbours. An O and an F have also traded sites 8 Å from that atom, which gives 0.2 eV of that gain. With 3 OH, 1 of the surface's own O has changed site. That state's energy includes this, on which the methods can differ much. With 3 OH, the Zr atom has sunk back towards the slab, which undoes part of the rebuilding. On the surface ZrH₄O₄F₂ is held as an anion, with a Bader charge of -1.2. With 4 OH, 1 OH lies under the surface, and no way there was calculated. So that state's energy isn't that of binding on top. With 4 OH, 1 of the surface's own O has changed site. That state's energy includes this, on which the methods can differ much. With 4 OH, the Zr atom has sunk back towards the slab, which undoes part of the rebuilding. By DFT, the surface with 4 OH on its Zr atom and 4 F fewer is metastable by about 0.2 eV. The whole face can rebuild to a lower form. Its own record lists a doubt.", "r²SCAN+rVV10": 0.66, "HSE06-D3(BJ)": 0.27, "rev-vdW-DF2": 0.29, "ωB97M-V": 0.58}]}, {"quantity": "the energy for the atom to leave with its ligands, in eV", "methods_and_checks": ["A model of a step in thermal atomic layer etching. Materials and reagents are varied systematically, so this pair needn't be a known or workable etch. Each value is the energy of its equation's right side less the left, so a large positive one is a very unfavourable step. What isn't in square brackets is a gas. Each gas is the one written molecule, though some would condense or form dimers, as those of Al and Ga do strongly. Plane-wave PAW DFT, with no zero-point terms. Learned potentials proposed the structures, r²SCAN+rVV10 converged them, and any other method is a single point on those. RPBE has no dispersion term, so can put a state that dispersion binds, as it does a large adsorbed molecule, far too high. This sort missed our check against the temperatures at which chlorosilanes and TiCl₄ begin to etch fluoride powders, which tests only an order. Over 17 cases, the energy of an atom's whole removal from one flat face in r²SCAN+rVV10 put 28 of 38 like pairs (74%) in the measured order, where the mark was 75% and chance gives 50%. Those cases rest on seven slabs, and no other ligand or sort of surface was tested. With two or more ligands on the atom, one search alone can miss a far lower form. "], "members": [{"member": "1", "note": "[Zr with 1 OH] → [vacancy] + ZrF₃(OH). It starts from a rebuilt surface, 0.85 eV below the prepared one in r²SCAN+rVV10, in which the Zr atom has already come out onto the surface, 6.4 Å from its site, and has 6 F as neighbours. An O and an F have also traded sites 8 Å from that atom, which gives 0.2 eV of that gain. With 1 OH, 1 of the surface's own O has changed site. That state's energy includes this, on which the methods can differ much. With 1 OH, the Zr atom has sunk back towards the slab, which undoes part of the rebuilding. The whole face can rebuild to a lower form. Its own record lists a doubt.", "r²SCAN+rVV10": 3.1, "HSE06-D3(BJ)": 2.64, "rev-vdW-DF2": 2.03, "RPBE": -1.04, "ωB97M-V": 3.1}, {"member": "2", "note": "[Zr with 2 OH] → [vacancy] + ZrF₂(OH)₂. It starts from a rebuilt surface, 0.85 eV below the prepared one in r²SCAN+rVV10, in which the Zr atom has already come out onto the surface, 6.4 Å from its site, and has 6 F as neighbours. An O and an F have also traded sites 8 Å from that atom, which gives 0.2 eV of that gain. With 2 OH, 1 of the surface's own O has changed site. That state's energy includes this, on which the methods can differ much. With 2 OH, the Zr atom has sunk back towards the slab, which undoes part of the rebuilding. The whole face can rebuild to a lower form. Its own record lists a doubt.", "r²SCAN+rVV10": 3.56, "HSE06-D3(BJ)": 3.16, "rev-vdW-DF2": 2.49, "RPBE": -0.63, "ωB97M-V": 3.57}, {"member": "3", "note": "[Zr with 3 OH] → [vacancy] + ZrF(OH)₃. It starts from a rebuilt surface, 0.85 eV below the prepared one in r²SCAN+rVV10, in which the Zr atom has already come out onto the surface, 6.4 Å from its site, and has 6 F as neighbours. An O and an F have also traded sites 8 Å from that atom, which gives 0.2 eV of that gain. With 3 OH, 1 of the surface's own O has changed site. That state's energy includes this, on which the methods can differ much. With 3 OH, the Zr atom has sunk back towards the slab, which undoes part of the rebuilding. The whole face can rebuild to a lower form. Its own record lists a doubt.", "r²SCAN+rVV10": 4.0, "HSE06-D3(BJ)": 3.64, "rev-vdW-DF2": 2.93, "RPBE": -0.34, "ωB97M-V": 4.04}, {"member": "4", "note": "[Zr with 4 OH] → [vacancy] + Zr(OH)₄. It starts from a rebuilt surface, 0.85 eV below the prepared one in r²SCAN+rVV10, in which the Zr atom has already come out onto the surface, 6.4 Å from its site, and has 6 F as neighbours. An O and an F have also traded sites 8 Å from that atom, which gives 0.2 eV of that gain. On the surface ZrH₄O₄F₂ is held as an anion, with a Bader charge of -1.2. With 4 OH, 1 OH lies under the surface, and no way there was calculated. So that state's energy isn't that of binding on top. With 4 OH, 1 of the surface's own O has changed site. That state's energy includes this, on which the methods can differ much. With 4 OH, the Zr atom has sunk back towards the slab, which undoes part of the rebuilding. By DFT, the surface with 4 OH on its Zr atom and 4 F fewer is metastable by about 0.2 eV. The whole face can rebuild to a lower form. Its own record lists a doubt.", "r²SCAN+rVV10": 4.01, "HSE06-D3(BJ)": 4.01, "rev-vdW-DF2": 3.29, "RPBE": 0.8, "ωB97M-V": 4.1}], "agreement": {"margin": 0.03, "all methods but RPBE": {"on_each_member's_sign": {"agree": 4, "disagree": 0}, "on_each_pair's_order": {"agree": 5, "disagree": 0, "too_close_to_tell": 1}}, "all methods": {"on_each_member's_sign": {"agree": 1, "disagree": 3}, "on_each_pair's_order": {"agree": 5, "disagree": 0, "too_close_to_tell": 1}}, "HSE06-D3(BJ) against r²SCAN+rVV10": {"on_each_member's_sign": {"agree": 4, "disagree": 0}, "on_each_pair's_order": {"agree": 5, "disagree": 0, "too_close_to_tell": 1}, "mean_difference": -0.305, "mean_absolute_difference_as_percent_of_the_mean_size": 8.3, "mean_absolute_difference_in_changes_between_members_as_percent_of_their_mean_size": 44.8}, "rev-vdW-DF2 against r²SCAN+rVV10": {"on_each_member's_sign": {"agree": 4, "disagree": 0}, "on_each_pair's_order": {"agree": 5, "disagree": 0, "too_close_to_tell": 1}, "mean_difference": -0.982, "mean_absolute_difference_as_percent_of_the_mean_size": 26.8, "mean_absolute_difference_in_changes_between_members_as_percent_of_their_mean_size": 33.1}, "ωB97M-V against r²SCAN+rVV10": {"on_each_member's_sign": {"agree": 4, "disagree": 0}, "on_each_pair's_order": {"agree": 5, "disagree": 0, "too_close_to_tell": 1}, "mean_difference": 0.035, "mean_absolute_difference_as_percent_of_the_mean_size": 1.0, "mean_absolute_difference_in_changes_between_members_as_percent_of_their_mean_size": 9.5}, "RPBE against r²SCAN+rVV10": {"on_each_member's_sign": {"agree": 1, "disagree": 3}, "on_each_pair's_order": {"agree": 5, "disagree": 0, "too_close_to_tell": 1}, "mean_difference": -3.97, "mean_absolute_difference_as_percent_of_the_mean_size": 108.2, "mean_absolute_difference_in_changes_between_members_as_percent_of_their_mean_size": 108.5}}}, {"quantity": "the energy of the whole removal from this site, in eV", "methods_and_checks": ["A model of a step in thermal atomic layer etching. Materials and reagents are varied systematically, so this pair needn't be a known or workable etch. Each value is the energy of its equation's right side less the left, so a large positive one is a very unfavourable step. What isn't in square brackets is a gas. Each gas is the one written molecule, though some would condense or form dimers, as those of Al and Ga do strongly. Plane-wave PAW DFT, with no zero-point terms. Learned potentials proposed the structures, r²SCAN+rVV10 converged them, and any other method is a single point on those. RPBE has no dispersion term, so can put a state that dispersion binds, as it does a large adsorbed molecule, far too high. This sort missed our check against the temperatures at which chlorosilanes and TiCl₄ begin to etch fluoride powders, which tests only an order. Over 17 cases, the energy of an atom's whole removal from one flat face in r²SCAN+rVV10 put 28 of 38 like pairs (74%) in the measured order, where the mark was 75% and chance gives 50%. Those cases rest on seven slabs, and no other ligand or sort of surface was tested. With two or more ligands on the atom, one search alone can miss a far lower form. "], "members": [{"member": "1", "note": "[surface] + H₂O → [vacancy] + ZrF₃(OH) + HF. It starts from a rebuilt surface, 0.85 eV below the prepared one in r²SCAN+rVV10, in which the Zr atom has already come out onto the surface, 6.4 Å from its site, and has 6 F as neighbours. An O and an F have also traded sites 8 Å from that atom, which gives 0.2 eV of that gain. The whole face can rebuild to a lower form. Its own record lists a doubt.", "r²SCAN+rVV10": 3.18, "HSE06-D3(BJ)": 2.94, "rev-vdW-DF2": 2.6, "RPBE": 1.45, "ωB97M-V": 3.18}, {"member": "2", "note": "[surface] + 2 H₂O → [vacancy] + ZrF₂(OH)₂ + 2 HF. It starts from a rebuilt surface, 0.85 eV below the prepared one in r²SCAN+rVV10, in which the Zr atom has already come out onto the surface, 6.4 Å from its site, and has 6 F as neighbours. An O and an F have also traded sites 8 Å from that atom, which gives 0.2 eV of that gain. The whole face can rebuild to a lower form. Its own record lists a doubt.", "r²SCAN+rVV10": 3.75, "HSE06-D3(BJ)": 3.47, "rev-vdW-DF2": 3.15, "RPBE": 2.05, "ωB97M-V": 3.71}, {"member": "3", "note": "[surface] + 3 H₂O → [vacancy] + ZrF(OH)₃ + 3 HF. It starts from a rebuilt surface, 0.85 eV below the prepared one in r²SCAN+rVV10, in which the Zr atom has already come out onto the surface, 6.4 Å from its site, and has 6 F as neighbours. An O and an F have also traded sites 8 Å from that atom, which gives 0.2 eV of that gain. The whole face can rebuild to a lower form. Its own record lists a doubt.", "r²SCAN+rVV10": 4.37, "HSE06-D3(BJ)": 4.05, "rev-vdW-DF2": 3.74, "RPBE": 2.69, "ωB97M-V": 4.3}, {"member": "4", "note": "[surface] + 4 H₂O → [vacancy] + Zr(OH)₄ + 4 HF. It starts from a rebuilt surface, 0.85 eV below the prepared one in r²SCAN+rVV10, in which the Zr atom has already come out onto the surface, 6.4 Å from its site, and has 6 F as neighbours. An O and an F have also traded sites 8 Å from that atom, which gives 0.2 eV of that gain. The whole face can rebuild to a lower form. Its own record lists a doubt.", "r²SCAN+rVV10": 5.04, "HSE06-D3(BJ)": 4.69, "rev-vdW-DF2": 4.4, "RPBE": 3.39, "ωB97M-V": 4.94}], "agreement": {"margin": 0.03, "all methods but RPBE": {"on_each_member's_sign": {"agree": 4, "disagree": 0}, "on_each_pair's_order": {"agree": 6, "disagree": 0}}, "all methods": {"on_each_member's_sign": {"agree": 4, "disagree": 0}, "on_each_pair's_order": {"agree": 6, "disagree": 0}}, "HSE06-D3(BJ) against r²SCAN+rVV10": {"on_each_member's_sign": {"agree": 4, "disagree": 0}, "on_each_pair's_order": {"agree": 6, "disagree": 0}, "mean_difference": -0.297, "mean_absolute_difference_as_percent_of_the_mean_size": 7.3, "mean_absolute_difference_in_changes_between_members_as_percent_of_their_mean_size": 6.0}, "rev-vdW-DF2 against r²SCAN+rVV10": {"on_each_member's_sign": {"agree": 4, "disagree": 0}, "on_each_pair's_order": {"agree": 6, "disagree": 0}, "mean_difference": -0.612, "mean_absolute_difference_as_percent_of_the_mean_size": 15.0, "mean_absolute_difference_in_changes_between_members_as_percent_of_their_mean_size": 3.4}, "ωB97M-V against r²SCAN+rVV10": {"on_each_member's_sign": {"agree": 4, "disagree": 0}, "on_each_pair's_order": {"agree": 6, "disagree": 0}, "mean_difference": -0.0525, "mean_absolute_difference_as_percent_of_the_mean_size": 1.3, "mean_absolute_difference_in_changes_between_members_as_percent_of_their_mean_size": 5.3}, "RPBE against r²SCAN+rVV10": {"on_each_member's_sign": {"agree": 4, "disagree": 0}, "on_each_pair's_order": {"agree": 6, "disagree": 0}, "mean_difference": -1.69, "mean_absolute_difference_as_percent_of_the_mean_size": 41.4, "mean_absolute_difference_in_changes_between_members_as_percent_of_their_mean_size": 4.2}}}]}